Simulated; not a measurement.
{"formula": "NpBe13", "space_group": "Fm-3c", "property": "relaxed structure and formation energy", "method": {"name": "r²SCAN", "program": "dft", "known_error": "On compounds of Pa to Cm in our tests, with or without rVV10, it missed over 50 measured formation enthalpies by 0.07 to 0.08 eV per atom and 147 volumes by 2.2% on average."}, "notes": ["A learned potential took the relaxation's first steps, and DFT finished it. No distortion of lower symmetry was looked for, except any that an order of spins or orbitals brings, so the crystal may be unstable against one.", "The values with spin–orbit coupling rest on a further run, with no atom moved and the spins started along c. All the others leave it out. With Pa to Cm we haven't tested the coupling's effect on the formation energy, which can differ much between functionals.", "The hull is built from a list of measured and predicted phases of these elements, in the same method. Most of those were relaxed by a learned potential and then loosely by DFT, which in a few left the potential's cell as it was.", "In our tests the cohesive energies of Th to Cm missed by up to 1 eV per atom.", "The states at the Fermi level are averaged over about 0.1 eV.", "A label such as Be1 counts that element's sites, in the structure's order.", "The formation energy is relative to α-Np and hcp Be.", "Our list of phases has no other structure of this formula, so none was compared.", "A partly filled 5f shell has several states in r²SCAN, and a calculation can end in one that is up to 0.1 eV per atom above the lowest, with another gap and another ranking of the magnetic orders. In our tests, r²SCAN's volumes for metals with moments on uranium, plutonium or americium ran from 6% too small to 15% too large.", "The moments on neptunium are the spins alone, without the orbital moment, which opposes the spin and is usually as large or larger. The real moments on neptunium, and their order, may be quite different, and in many such metals they vanish.", "Neptunium has no stable isotope, so this crystal is radioactive.", "DFT can miss strong correlation in the 5f bands of neptunium, so the real states at the Fermi level may be quite different.", "r²SCAN can give a metal moments that are too large, or that the real one lacks, and can choose the wrong order."], "caution": "Some of these results are doubtful; see the notes after them.", "values": {"formation_energy_eV_per_atom": -0.151, "energy_above_hull_meV_per_atom": 0, "cohesive_energy_eV_per_atom": 3.99, "band_gap_eV": 0.0, "states_at_fermi_level_per_eV_per_atom": 0.17, "unenhanced_sommerfeld_coefficient_mJ_per_K2_per_mol_of_atoms": 0.41, "density_g_per_cm3": 4.38, "volume_Å3_per_atom": 9.59, "magnetic_order": "antiferromagnetic", "kind_of_order_is_decided_in_this_method": true, "net_moment_μB_per_formula_unit": 0.0, "formation_energy_with_spin_orbit_eV_per_atom": -0.146, "band_gap_with_spin_orbit_eV": 0.0, "states_at_fermi_level_with_spin_orbit_per_eV_per_atom": 0.18, "dimensions_of_bonding": 3, "is_polar": false, "nearest_neighbours_Å": {"Be–Be": 2.15, "Np–Be": 3.01}, "neighbours": {"Np": "24 Be at 3.01 Å", "Be1": "12 Be at 2.15 Å [icosahedron]", "Be2": "10 Be (1 at 2.15, 8 at 2.24 and 1 at 2.34 Å) and 2 Np at 3.01 Å"}, "lowest_mixture_of_other_formulas": [{"formula": "Be", "share_of_atoms": 0.929}, {"formula": "Np", "share_of_atoms": 0.071}], "energy_above_that_mixture_meV_per_atom": -151}, "measured": ["The measured magnetic order is antiferromagnetic, helical, k = (0, 0, 1/3) (quoted by Shimizu et al., arXiv:2406.16127, 2024).", "The measured Sommerfeld coefficient is about 900 mJ/K² per mole of formula units, the value for 0 K, by heat capacity, on a single crystal (Stewart et al., Physical Review B, 1984).", "A real order can be non-collinear, or repeat over a longer distance than any of the few arrangements that are calculated.", "Measured: Sommerfeld coefficient 64.3 mJ/(K² mol of atoms) (roughly, the value for 0 K, by heat capacity, on a single crystal).", "Measured: Sommerfeld coefficient 64.3 mJ/(K²·mol of atoms).", "Measured: density 4.347 g/cm³ (X-ray density)."], "structure": {"cell": {"a": 10.242}, "sites": [["Np", "8a", 0.25, 0.25, 0.25], ["Be", "8b", 0, 0, 0], ["Be", "96i", 0, 0.1141, 0.1761]], "relaxed_in": "r²SCAN", "before_relaxation": {"source": "a calculated one from the Materials Project", "space_group": "Fm-3c", "cell": {"a": 10.252}, "sites": [["Np", "8a", 0.25, 0.25, 0.25], ["Be", "8b", 0, 0, 0], ["Be", "96i", 0, 0.1138, 0.176]]}}, "notes_on_the_results": {"notes": ["The relaxed crystal is itself among the listed phases, one from the Materials Project, and the Materials Project or the COD lists a sample in its space group.", "A distortion to a lower symmetry strains the crystal by up to 0.3% and shifts atoms by up to 0.01 Å, which is averaged out in the structure that is given."]}, "run_times": {"relaxation_and_ground_state": ["r²SCAN single point (28 atoms, 4×4×4 k-mesh, spin-polarised): 14 s on 4 vCPUs (AMD EPYC).", "r²SCAN single point, 13 runs (spin-polarised): from 7 s (28 atoms, 6×6×6 k-mesh, light settings) to 57 s (56 atoms, 196 k-points) on 16 vCPUs (AMD EPYC), summing to 6.8 min.", "r²SCAN relaxation, 5 runs (spin-polarised): from 25 s (28 atoms, 6×6×6 k-mesh, 5 steps) to 6.6 min (56 atoms, 196 k-points, 4 steps) on 16 vCPUs (AMD EPYC), summing to 15 min.", "r²SCAN single point with band energies (28 atoms, 7×7×7 k-mesh, bands at 145 k-points, spin-polarised): 85 s on 16 vCPUs (AMD EPYC).", "r²SCAN single point with density of states (28 atoms, 4×4×4 k-mesh, 8×8×8 k-mesh for the density of states, spin-polarised): 32 s on 16 vCPUs (AMD EPYC).", "r²SCAN+SOC single point with density of states (28 atoms, 4×4×4 k-mesh, 8×8×8 k-mesh for the density of states): 22 min on 16 vCPUs (AMD EPYC).", "Together these used 12 vCPU-hours."]}}